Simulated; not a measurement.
{"fragment": "Ru(cyclo[C(CH2CH3)CCHCHCH])(dmpd)", "formula": "RuC14H19", "abbreviations": {"dmpd": "2,4-dimethylpentadienyl, C7H11"}, "face": "Ru(10-15)", "about": "Part of a network of reactions for the thermal atomic layer deposition of Ru on itself. The slab was cut from the crystal at rev-vdW-DF2's lattice (a = 2.711, c = 4.276 Å), and is 7.2 Å thick, with its lowest 50% of atoms held. It has narrow (0001) terraces, between steps of both close-packed sorts. In rev-vdW-DF2's tests of this slab with Cl, CO and an adatom, a finer k-mesh than the energies' moved an energy of adsorption by up to 0.01 eV (0.6%), a wider cell (where the site was the same) by 0.01 eV (0.6%), and more held layers by 0.13 eV (7.0%), where the percentages are of those energies' mean size.", "method": "Plane-wave PAW DFT. rev-vdW-DF2 made the structures and vibrations, from starts that learned potentials proposed, and r²SCAN+rVV10, optB88-vdW and RPBE are single points on those structures. optB88-vdW is close kin to rev-vdW-DF2, so their agreement shows little, and RPBE has no dispersion, so it binds large fragments too weakly. A star marks what is adsorbed. Each fragment is alone in its cell on a clean face, where a film that grows is crowded and rough. Energies are electronic, with no zero-point energy unless they say so. The slab is Ru100, with its lowest 50 atoms held, in a cell of 1.69 nm² by 25 Å, with a dipole correction. Its k-mesh is 2×2 shifted for structures and 2×2 shifted for energies, which are extrapolated from a Gaussian smearing of 0.2 eV. Each energy had a search for lower electronic states. rev-vdW-DF2's also tested for a magnet, and the other methods have spin only where it found one. Free molecules and solids were relaxed in rev-vdW-DF2 too, in cells and meshes of their own, and each method has one cutoff for them and the slab. Atoms count as bonded within 1.22 times the sum of their covalent radii plus 0.1 Å, and hollows of different stacking aren't told apart. Wavenumbers are with the slab held still, so by the reduced mass the stretch of a bond to one of its atoms is too low, by up to about half where that atom is much the lighter.", "search": "The learned potential PET-MAD relaxed 112 starts, which were made by docking it at random sites. It then tried 96 changes to the lowest. Another learned potential relaxed 144 more starts. DFT relaxed 4 of the proposed structures.", "known_errors": ["Against 9 binding energies of H, O and small molecules on Ru, Rh and Ir, derived from measurements, the mean absolute error was 0.33 eV (29% of the mean size) in rev-vdW-DF2, 0.49 (43%) in r²SCAN+rVV10, 0.33 (29%) in optB88-vdW and 0.29 (25%) in RPBE. In rev-vdW-DF2, all of them were too strong. RPBE's error is mostly that of NH₃ and two alkanes, which it binds too weakly or not at all. In rev-vdW-DF2, 7 differences between them of over 0.2 eV (0.61 on average) were 25% off, and 100% had the right sign. So rev-vdW-DF2 missed our pass mark (0.2 eV and 25%, with differences under 50% off and 85% right in sign). Trends between faces are barely tested. No measured case had a halogen, a precursor or a large ligand, or was on Mo or a compound.", "In all 26 whole reactions that were checked against tabulated enthalpies (of metal halides, carbonyls and RuO₄), all four methods put the way from the gaseous precursor to the film too far uphill, by a mean 1.6 to 1.9 eV a molecule (47% to 57% of the mean size). Their spread doesn't show this error, and how it's shared among the steps is unknown.", "A random 75 early fragments were searched again, about three times as hard and from another seed. In rev-vdW-DF2 that found a state over 0.1 eV lower (3% of a mean formation energy) in 6 of them, by at most 0.8 eV. The larger ones among them had had about 50 to 65 starts on PET-MAD, where later ones have 112."], "first_starts_that_became_something_else_on_PET-MAD": {"Ru(cyclo[C(CH2CH3)CCCHCH])(dmpd)* + H*": 3, "Ru(cyclo[C(CH2C(CH3)(CHC(CH2)(CH3)))C(CH2CH3)CHCHCH])*": 2, "Ru(CH3C(CH)CHC(CH2)CH3)(EtCp)*": 1, "Ru(cyclo[C(CH2CH3)CCHCHCH])(CH3C(CH2)CC(CH2)CH3)* + H*": 1, "others": 4}, "formation_energy_eV": {"reaction": "Ru(solid) + 14 CH4(g) → Ru(cyclo[C(CH2CH3)CCHCHCH])(dmpd)* + 18.5 H2(g)", "rev-vdW-DF2": 9.04, "r²SCAN+rVV10": 10.11, "optB88-vdW": 9.17, "RPBE": 14.33, "range": "5.29 eV, 50% of their mean size (1.07 eV without RPBE)", "signs": "agree"}, "in_rev-vdW-DF2": {"bonded": "Ru to 5 Ru; C to 1 Ru (×9); H to 1 Ru", "bonds_to_the_slab_Å": {"Ru1–Ru(s)": [2.57, 2.57, 2.6, 2.62, 2.7], "C2–Ru(s)": [2.17], "C5–Ru(s)": [2.42], "C10–Ru(s)": [2.16], "C13–Ru(s)": [2.33], "H15–Ru(s)": [2.0], "C27–Ru(s)": [2.17], "C28–Ru(s)": [2.23], "C29–Ru(s)": [2.39], "C31–Ru(s)": [2.14], "C33–Ru(s)": [2.42]}, "own_bonds_Å": {"C2–C5": 1.43, "C5–C6": 1.51, "C5–C10": 1.46, "Ru1–C12": 2.23, "C10–C12": 1.49, "Ru1–C13": 2.24, "C12–C13": 1.44, "C13–H15": 1.14, "C12–C16": 1.52, "C20–C24": 1.53, "C24–C27": 1.52, "Ru1–C28": 2.03, "C27–C28": 1.5, "C28–C29": 1.46, "C29–C31": 1.46, "C27–C33": 1.48, "C31–C33": 1.44}, "bader_charge_e": -0.8, "bader_charges_e": {"Ru1": 0.33, "C2": -0.16, "C5": -0.08, "C6": 0.01, "C10": -0.14, "C12": -0.07, "C13": -0.22, "C16": 0.03, "C20": 0.02, "C24": 0.06, "C27": -0.11, "C28": -0.28, "C29": -0.15, "C31": -0.14, "C33": -0.17}, "work_function_eV": {"clean": 4.87, "with_it": 4.05}, "d_band_centre_of_the_bonded_atoms_when_clean_eV": -1.43, "largest_move_of_a_slab_atom_Å": 0.18, "wavenumbers_cm-1": "67 70 79 95 115 120 132 150 153 159 167 172 202 209 216 253 256 284 305 312 315 324 342 357 367 419 438 447 478 508 567 576 581 672 682 708 712 729 732 738 761 795 829 837 867 871 929 936 951 962 973 975 997 997 1001 1016 1025 1046 1059 1125 1148 1182 1210 1239 1255 1264 1278 1279 1284 1307 1341 1345 1348 1359 1376 1390 1407 1413 1429 1435 1438 1445 1454 2512 2861 2894 2905 2911 2917 2932 2934 2965 2989 2993 2999 3004 3008 3038 3038 3069 3074 3077", "poses_and_their_eV_above_it_on_the_structures_mesh": [["Ru to 5 Ru; C to 1 Ru (×9); H to 1 Ru", 0.0], ["Ru to 5 Ru; C to 1 Ru (×9)", 0.17], ["Ru to 5 Ru; C to 1 Ru (×6); C to 2 Ru (×2)", 0.21], ["Ru to 5 Ru; C to 1 Ru (×8)", 0.71]], "structure_Å": "Ru1 0.00 0.00 0.63; C2 0.37 4.87 2.04; H3 1.42 5.13 2.22; H4 -0.35 5.58 2.46; C5 -0.01 3.49 2.02; C6 -1.47 3.18 2.25; H7 -2.11 3.99 1.86; H8 -1.67 3.08 3.33; H9 -1.78 2.25 1.74; C10 1.00 2.43 2.04; H11 2.02 2.79 2.29; C12 0.74 1.03 2.46; C13 1.70 0.03 2.09; H14 1.77 -0.87 2.70; H15 2.74 0.43 1.81; C16 -0.16 0.73 3.64; H17 -1.22 0.93 3.45; H18 -0.07 -0.33 3.93; H19 0.14 1.36 4.50; C20 0.78 -3.38 3.49; H21 1.78 -3.63 3.87; H22 0.52 -2.37 3.84; H23 0.06 -4.08 3.95; C24 0.75 -3.48 1.96; H25 0.97 -4.52 1.66; H26 1.55 -2.87 1.51; C27 -0.59 -3.06 1.37; C28 -1.02 -1.62 1.31; C29 -2.42 -1.58 1.72; H30 -2.90 -0.69 2.13; C31 -2.88 -2.93 2.02; H32 -3.73 -3.16 2.67; C33 -1.79 -3.84 1.74; H34 -1.72 -4.82 2.23; Ru(s) -0.77 1.22 -1.49; Ru(s) 0.58 -1.27 -1.52; Ru(s) -2.05 -1.08 -0.59; Ru(s) 1.18 2.31 -0.10; Ru(s) 2.49 -0.14 -0.10; Ru(s) -0.02 4.67 -0.09; Ru(s) -0.79 -3.47 -0.75; Ru(s) -3.40 -3.36 -0.01"}, "notes_on_the_results": {"doubts": ["It has a ring that lies on the slab, and holds its Ru by only one carbon, so it's well on the way to splitting."]}, "run_times": ["a search for a fragment's poses with the learned potential PET-MAD (134 atoms): 5,116 s on 16 vCPUs (Intel Xeon).", "relaxations with a learned potential, and not DFT (134 atoms): 60 s on one shared H100.", "rev-vdW-DF2 relaxation of a slab, 5 runs (100 to 134 atoms): 60 to 3,698 s each on 16 vCPUs (AMD EPYC, Intel Xeon).", "rev-vdW-DF2 single point on a slab, with a search for lower electronic states, 3 runs (100 to 134 atoms): 44 to 722 s each on 16 vCPUs (AMD EPYC, Intel Xeon).", "r²SCAN+rVV10 single point on a slab, with a search for lower electronic states, 2 runs (100 to 134 atoms): 226 to 367 s each on 16 vCPUs (AMD EPYC).", "optB88-vdW single point on a slab, with a search for lower electronic states, 2 runs (100 to 134 atoms): 54 to 88 s each on 16 vCPUs (AMD EPYC).", "RPBE single point on a slab, with a search for lower electronic states, 2 runs (100 to 134 atoms): 59 to 67 s each on 16 vCPUs (AMD EPYC, Intel Xeon).", "rev-vdW-DF2 force constants of an adsorbate by finite differences in the DFT code, 6 runs (134 atoms): 1,275 to 1,768 s each on 16 vCPUs (AMD EPYC, Intel Xeon)."]}